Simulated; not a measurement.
{"formula": "NaOsCl6", "space_group": "R-3", "property": "effective masses", "method": {"name": "r²SCAN+rVV10 without spin–orbit coupling or phonons, as the bare bands' conductivity masses, averaged over each edge's carriers at 300 K", "program": "The DFT code and BoltzTraP2 26.3.1"}, "notes": ["A carrier's mass is the harmonic mean over directions.", "The distance to the next band is the least at one k-point, among the states within 0.1 eV of the edge.", "The masses are averaged over magnetic domains.", "Spin–orbit coupling on its heavy atoms can change the masses markedly.", "The moments are held in their order, which a real crystal may have lost at 300 K. Another order, even of nearly the same energy, can halve or double a heavy mass.", "The remaining notes are on the crystal's structure and ground state.", "Without a U, the gap in r²SCAN+rVV10 of a compound with moments on an open d shell can be several times too narrow.", "With spin–orbit coupling a gap in r²SCAN+rVV10 is usually too narrow, so it needn't be nearer the real one than the gap without.", "The magnetic orders were compared without spin–orbit coupling, which is strong on Os, and can change which is lowest.", "r²SCAN+rVV10 can choose the wrong magnetic order, or give one to a crystal that really has none."], "caution": "Some of these results are doubtful; see the notes after them.", "values": {"electron_mass_mₑ": 3.7, "electron_masses_by_direction_mₑ": {"in the ab plane": 3.6, "along c": 3.9}, "electron_density_of_states_mass_mₑ": 6.6, "effective_density_of_conduction_states_at_300_K_per_cm3": 4.3e+20, "distance_to_the_next_conduction_band_of_its_spin_eV": 0.05, "hole_mass_mₑ": 3.3, "hole_masses_by_direction_mₑ": {"in the ab plane": 3.5, "along c": 3.1}, "hole_density_of_states_mass_mₑ": 3.7, "effective_density_of_valence_states_at_300_K_per_cm3": 1.8e+20, "distance_to_the_next_valence_band_of_its_spin_eV": 0.05}, "structure": {"cell": {"a": 6.222, "c": 17.326}, "sites": [["Na", "3a", 0, 0, 0], ["Os", "3b", 0, 0, 0.5], ["Cl", "18f", 0.0315, 0.3182, 0.4237]], "relaxed_in": "r²SCAN+rVV10", "starting_structure": "a calculated one, made by putting other elements into a structure from the Materials Project or the Crystallography Open Database and relaxing it with the learned potential PET-OMat"}, "ground_state": {"method": "r²SCAN+rVV10", "program": "dft", "energy_above_hull_meV_per_atom": 15, "magnetic_order": "antiferromagnetic"}, "notes_on_the_results": {"notes": ["The gap of these bands, 1.06 eV, is well under HSE06's, 2.06, so their edges may be other states than the real ones, or have other shapes.", "The magnetic cell is twice as large as the crystal's primitive cell. That folds the bands, so the next band can be the same one, brought from another wavevector.", "The remaining notes are on the crystal's structure and ground state.", "The crystal lies 15 meV per atom above another structure of this formula, one from OQMD in space group P4_2/m."], "on_the_method": {"known_error": "We have no test on magnets or on bands as narrow as its electrons' and holes', whose masses depend strongly on the functional, and whose real carriers often hop as small polarons."}}, "run_times": {"this_property": ["r²SCAN+rVV10 single point with band energies, 5 runs (16 atoms, 96 k-points, spin-polarised): from 46 s (bands at 313 k-points) to 70 s (bands at 320 k-points) on 16 vCPUs (Intel Xeon), summing to 4.9 min.", "BoltzTraP2, band interpolation and Boltzmann transport (16 atoms, 12 bands, 549 irreducible k-points): 11 s on 4 vCPUs (AMD EPYC).", "Together these used 79 vCPU-minutes."]}}